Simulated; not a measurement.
{"formula": "Pd5CdAs", "space_group": "P4/mmm", "property": "plasma frequency and Fermi velocity", "method": {"name": "r²SCAN", "program": "The DFT code and BoltzTraP2 26.3.1", "known_error": "In our tests on 28 metals, its plasma frequencies missed the measured ones by 13% in the median and were mostly too high, most of all in the magnets Fe and FeSn, at 1.7 and 2.6 times the measured."}, "notes": ["BoltzTraP2 interpolated the bands from 180 irreducible k-points. The sums over the Fermi surface are at 300 K, without spin–orbit coupling. The plasma frequency is Drude's, unscreened. All electrons are taken to have one mean free path λ, which isn't calculated. Correlations that make electrons heavier are left out."], "values": {"plasma_frequency_eV": 4.81, "rms_fermi_velocity_1e5_m_per_s": 6.97, "resistivity_times_mean_free_path_1e-16_ohm_m2": 15.5, "lowest_plasma_frequency_eV": 4.6, "highest_plasma_frequency_eV": 5.2, "resistivity_times_mean_free_path_along_best_axis_1e-16_ohm_m2": 12.5, "resistivity_times_mean_free_path_along_worst_axis_1e-16_ohm_m2": 17.7}, "structure": {"cell": {"a": 4.005, "c": 7.043}, "sites": [["Pd", "1a", 0, 0, 0], ["Pd", "4i", 0, 0.5, 0.2896], ["Cd", "1c", 0.5, 0.5, 0], ["As", "1b", 0, 0, 0.5]], "relaxed_in": "r²SCAN", "starting_structure": "a calculated one from the Materials Project"}, "ground_state": {"method": "r²SCAN", "program": "dft", "energy_above_hull_meV_per_atom": 0, "magnetic_order": "none"}, "notes_on_the_results": {"notes": ["The plasma frequency is 4.60 eV in the ab plane and 5.20 along c, with a root mean square of 4.81.", "The resistivity times λ is 17.7 × 10⁻¹⁶ Ω m² in the ab plane and 12.5 along c, with a harmonic mean of 15.5."]}, "run_times": {"this_property": ["r²SCAN single point with band energies, 2 runs (7 atoms, 384 k-points): 14 s (bands at 75 k-points) and 16 s (bands at 180 k-points) on 4 vCPUs (AMD EPYC).", "r²SCAN single point with band energies (7 atoms, 384 k-points, bands at 320 k-points): 9 s on 16 vCPUs (AMD EPYC).", "BoltzTraP2, band interpolation and Boltzmann transport, 2 runs (7 atoms): 10 s (4 bands, 75 irreducible k-points) and 10 s (5 bands, 180 irreducible k-points) on 4 vCPUs (AMD EPYC).", "Together these used 5.7 vCPU-minutes."]}}